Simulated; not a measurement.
{"formula": "WMo", "space_group": "Pm-3m", "property": "phonon-limited electrical resistivity", "method": {"name": "Harmonic phonons and their coupling to the electrons by linear response in r²SCAN, without spin–orbit coupling, and then the Boltzmann equation, whose result our own script scales to the converged plasma energy", "program": "dft", "known_error": "In our tests it gave 0.35 to 1.6 times the measured resistivities of 37 compounds, and typically 0.85 times."}, "notes": ["W and Mo are ordered here on sites with like surroundings, over which a real sample may mix them at random. The resistivity is the ordered model's. Scattering by disorder is left out, and can far outweigh the phonons', so the disordered alloy's may be many times higher.", "The mesh of phonons stands for a supercell 13 Å wide. The electrons' smearing of 0.4 eV, with which the phonons were calculated, can hide a weak charge-density wave. For the sums over the Fermi surface, the phonons and their coupling were interpolated onto a much denser mesh.", "The wire is a square one along an edge of the cubic cell, whose walls scatter every electron diffusely. Wires in other directions may differ: in our two tests on cubic metals, they gave up to 7% more in NiAl, and about twice as much in ReO₃.", "Spin–orbit coupling is left out, which may matter with W.", "In our tests on 20 superconductors, λ in r²SCAN was typically 1.5 times the value inferred from experiment."], "caution": "Some of these results are doubtful; see the notes after them.", "values": {"resistivity_300K_microohm_cm": 6.3, "resistivity_rise_300K_percent_per_K": 0.38, "resistivity_77K_microohm_cm": 0.74, "resistivity_of_8nm_wire_along_best_of_three_axes_300K_microohm_cm": 17, "current_weighted_mean_free_path_300K_nm": 14, "drude_lifetime_300K_fs": 14, "electronic_thermal_conductivity_by_wiedemann_franz_300K_W_per_m_K": 120, "plasma_energy_eV": 7.4, "root_mean_square_fermi_speed_1e6_m_per_s": 0.81, "states_of_both_spins_at_fermi_level_per_eV_per_atom": 0.51, "electron_phonon_coupling_lambda": 0.34, "transport_electron_phonon_coupling": 0.31, "phonon_energy_below_which_half_of_the_transport_coupling_lies_meV": 23, "phonon_energy_below_which_half_of_the_resistivity_at_77K_lies_meV": 21}, "structure": {"cell": {"a": 3.159}, "sites": [["W", "1a", 0, 0, 0], ["Mo", "1b", 0.5, 0.5, 0.5]], "relaxed_in": "r²SCAN", "starting_structure": "a calculated one from the Open Quantum Materials Database"}, "ground_state": {"method": "r²SCAN", "program": "dft", "energy_above_hull_meV_per_atom": 0, "magnetic_order": "none"}, "notes_on_the_results": {"notes": ["The density of states is averaged over much less than 0.1 eV, and a mean over that range differs from it.", "In μΩ cm, the resistivity is 1207 times the transport coupling, λ_tr, over the square of the plasma energy in eV, times 0.93 for how fully 300 K excites the phonons, and times 0.98 for the rest: the current favours the states that scatter least, and the bands change within kT of the Fermi level. The rise with temperature and the value at 77 K are by Ziman's formula, which at 77 K lay 10 to 80% above the full Boltzmann equation in our tests.", "The mean free path isn't scaled to the converged plasma energy, and its convergence with the mesh for the Fermi surface wasn't checked. With an eighth of the points on the mesh for the Fermi surface, the resistivity comes out 2% higher, and the wire's differs by 1%. The full mesh's density of states is within 3% of the converged one. The phonons' own mesh wasn't refined. At q = (0.5, 0, 0) and q = (0.5, 0.5, 0) in the reciprocal axes of the cell that is given, where a distortion would double the primitive cell, the phonons are merely interpolated, so an instability there could be missed."]}, "run_times": {"this_property": ["r²SCAN single point (2 atoms, 7×7×7 k-mesh): 4 s on 4 vCPUs (AMD EPYC).", "r²SCAN relaxation, 2 runs (2 atoms, 4 steps): 7 s (2,916 k-points) and 14 s (6,912 k-points) on 4 vCPUs (AMD EPYC).", "r²SCAN DFPT electron–phonon coupling with its ground state, Boltzmann resistivity and Eliashberg equations (2 atoms, 1,458 k-points, 54-point q-mesh, 21,296-point fine k- and q-mesh): 4.0 min on 16 vCPUs (AMD EPYC).", "Together these used 65 vCPU-minutes."]}}